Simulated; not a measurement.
{"formula": "Tc3Ru", "space_group": "P6_3/mmc", "property": "Mössbauer parameters", "of": {"nucleus": "99Ru"}, "method": {"name": "r²SCAN", "program": "dft", "known_error": "In our tests its isomer shifts missed 11 measured ones by 0.06 mm/s on average, of a range of 1.9."}, "notes": ["The parameters are for atoms at rest. Velocities are for the γ ray of 89.4 keV. The coupling is eQVzz, for the excited level's tabulated quadrupole moment Q of +231 mb (Stone, IAEA, INDC(NDS)-0833, 2021).", "The isomer shift is against Ru metal, from the density at the nucleus by a straight line that is fitted to the measured shifts of 11 sites. Four of those are complex ions, which we calculated in salts of our own choice. We haven't compared this nucleus's calculated couplings with measured ones."], "structure": {"cell": {"a": 5.467, "c": 4.33}, "sites": [["Tc", "6h", 0.8353, 0.6706, 0.25], ["Ru", "2c", "1/3", "2/3", 0.25]], "relaxed_in": "r²SCAN", "starting_structure": "a calculated one from the Materials Project"}, "values": {"sites": {"Ru": {"isomer_shift_mm_per_s": 0.09, "quadrupole_coupling_mm_per_s": -0.05, "Vzz_1e21_V_per_m2": -0.59, "asymmetry": 0, "Vzz_axis": "along c"}}}, "ground_state": {"method": "r²SCAN", "program": "dft", "energy_above_hull_meV_per_atom": 0, "magnetic_order": "none"}, "notes_on_the_results": {"notes": ["By Löwdin's projections, Ru's d orbitals hold 7.25 electrons, and dxy + dx²−y² − (dxz + dyz)/2 − dz² is +0.03, with z along the axis of Vzz. These counts move charge from anions to cations, so they compare only between sites with like neighbours, and to about 0.03 electron. A positive imbalance makes Vzz more positive, but uneven p orbitals, which aren't counted, often outweigh it."]}, "run_times": {"this_property": ["r²SCAN single point with electric field gradients (8 atoms, 4,275 k-points): 11 s on 16 vCPUs (AMD EPYC).", "r²SCAN single point with electric field gradients (8 atoms, 2,160 k-points): 15 s on 4 vCPUs (AMD EPYC).", "r²SCAN single point (8 atoms, 972 k-points): 11 s on 4 vCPUs (AMD EPYC).", "Together these used 4.7 vCPU-minutes."]}}